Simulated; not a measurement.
{"formula": "ScCr2C2", "space_group": "Fddd", "property": "plasma frequency and Fermi velocity", "method": {"name": "r²SCAN", "program": "The DFT code and BoltzTraP2 26.3.1", "known_error": "In our tests on 28 metals, its plasma frequencies missed the measured ones by 13% in the median and were mostly too high, most of all in the magnets Fe and FeSn, at 1.7 and 2.6 times the measured."}, "notes": ["BoltzTraP2 interpolated the bands from 343 irreducible k-points. The sums over the Fermi surface are at 300 K, without spin–orbit coupling. The plasma frequency is Drude's, unscreened. All electrons are taken to have one mean free path λ, which isn't calculated. Correlations that make electrons heavier are left out.", "These are the figures of the magnetic order that is given, and can change much with that order.", "The remaining notes are on the crystal's structure and ground state.", "r²SCAN puts the magnetic metals Cr, Fe and Co too low in energy beside many of their compounds, so one that has been made can seem unstable, most of all where that element is among its competing phases.", "r²SCAN can give a metal moments that are too large, or that the real one lacks, and can choose the wrong order."], "values": {"plasma_frequency_eV": 2.2, "rms_fermi_velocity_1e5_m_per_s": 2.33, "resistivity_times_mean_free_path_1e-16_ohm_m2": 26.1, "lowest_plasma_frequency_eV": 1.73, "highest_plasma_frequency_eV": 2.67, "resistivity_times_mean_free_path_along_best_axis_1e-16_ohm_m2": 19.7, "resistivity_times_mean_free_path_along_worst_axis_1e-16_ohm_m2": 34.9}, "structure": {"origin_choice": 2, "cell": {"a": 6.469, "b": 8.177, "c": 8.419}, "sites": [["Sc", "8a", 0.125, 0.125, 0.125], ["Cr", "16g", 0.125, 0.125, 0.49], ["C", "16f", 0.125, 0.4106, 0.125]], "relaxed_in": "r²SCAN", "starting_structure": "a calculated one from the Alexandria database"}, "ground_state": {"method": "r²SCAN", "program": "dft", "energy_above_hull_meV_per_atom": 73, "magnetic_order": "antiferromagnetic"}, "notes_on_the_results": {"notes": ["The plasma frequency is 2.67 eV along b, 2.11 along c and 1.73 along a, with a root mean square of 2.20. On their own k-mesh, these sums have 0.38 states per eV and atom at the Fermi level.", "The resistivity times λ is 19.7 × 10⁻¹⁶ Ω m² along b, 28.1 along c and 34.9 along a, with a harmonic mean of 26.1."]}, "run_times": {"this_property": ["r²SCAN single point with band energies, 3 runs (10 atoms, 768 k-points, spin-polarised): from 17 s (bands at 125 k-points) to 39 s (bands at 343 k-points) on 16 vCPUs (AMD EPYC), summing to 81 s.", "BoltzTraP2, band interpolation and Boltzmann transport, 2 runs (10 atoms): 6 s (8 bands, 125 irreducible k-points) and 6 s (10 bands, 343 irreducible k-points) on 4 vCPUs (AMD EPYC).", "Together these used 22 vCPU-minutes."]}}